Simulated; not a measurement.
{"formula": "La2Ir3PdGa4", "space_group": "P-4m2", "property": "plasma frequency and Fermi velocity", "method": {"name": "r²SCAN", "program": "The DFT code and BoltzTraP2 26.3.1", "known_error": "In our tests on 28 metals, its plasma frequencies missed the measured ones by 13% in the median and were mostly too high, most of all in the magnets Fe and FeSn, at 1.7 and 2.6 times the measured."}, "notes": ["BoltzTraP2 interpolated the bands from 276 irreducible k-points. The sums over the Fermi surface are at 300 K, without spin–orbit coupling. The plasma frequency is Drude's, unscreened. All electrons are taken to have one mean free path λ, which isn't calculated. Correlations that make electrons heavier are left out."], "values": {"plasma_frequency_eV": 3.8, "rms_fermi_velocity_1e5_m_per_s": 4.32, "resistivity_times_mean_free_path_1e-16_ohm_m2": 15.5, "lowest_plasma_frequency_eV": 2.67, "highest_plasma_frequency_eV": 4.25, "resistivity_times_mean_free_path_along_best_axis_1e-16_ohm_m2": 12.4, "resistivity_times_mean_free_path_along_worst_axis_1e-16_ohm_m2": 32.1}, "structure": {"cell": {"a": 4.289, "c": 10.348}, "sites": [["La", "2g", 0, 0.5, 0.2504], ["Ir", "1a", 0, 0, 0], ["Ir", "2g", 0, 0.5, 0.6316], ["Pd", "1b", 0.5, 0.5, 0], ["Ga", "1c", 0.5, 0.5, 0.5], ["Ga", "1d", 0, 0, 0.5], ["Ga", "2g", 0, 0.5, 0.8738]], "relaxed_in": "r²SCAN", "starting_structure": "a calculated one from the Alexandria database"}, "ground_state": {"method": "r²SCAN", "program": "dft", "energy_above_hull_meV_per_atom": 4, "magnetic_order": "none"}, "notes_on_the_results": {"notes": ["The plasma frequency is 4.25 eV in the ab plane and 2.67 along c, with a root mean square of 3.80. On their own k-mesh, these sums have 0.56 states per eV and atom at the Fermi level.", "The resistivity times λ is 12.4 × 10⁻¹⁶ Ω m² in the ab plane and 32.1 along c, with a harmonic mean of 15.5."]}, "run_times": {"this_property": ["r²SCAN single point with band energies (10 atoms, 256 k-points, bands at 50 k-points): 33 s on 4 vCPUs (AMD EPYC).", "r²SCAN single point with band energies, 4 runs (10 atoms, 256 k-points): from 18 s (bands at 126 k-points) to 39 s (bands at 320 k-points) on 16 vCPUs (AMD EPYC), summing to 1.8 min.", "BoltzTraP2, band interpolation and Boltzmann transport, 3 runs (10 atoms, 10 bands): from 5 s (50 irreducible k-points) to 6 s (276 irreducible k-points) on 4 vCPUs (AMD EPYC), summing to 16 s.", "Together these used 31 vCPU-minutes."]}}